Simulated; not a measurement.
{"formula": "LaY(AsO4)2", "space_group": "I-4", "property": "relaxed structure and formation energy", "method": {"name": "r²SCAN", "program": "dft", "known_error": "On oxides and halides in our tests, it missed measured formation enthalpies by 0.07 eV per atom and volumes by 1% on average. Its competing phases and elements may have used any of our builds. Put on one zero, their energies agreed within 0.13 meV per atom in nine of ten, but about one magnetic run in fifty ended in another state."}, "notes": ["A learned potential took the relaxation's first steps, and DFT finished it. No distortion of lower symmetry was looked for, except any that an order of spins or orbitals brings, so the crystal may be unstable against one.", "The hull is built from a list of measured and predicted phases of these elements, in the same method. Most of those were relaxed by a learned potential and then loosely by DFT, which in a few left the potential's cell as it was.", "In our tests the cohesive energies of 22 transition metals missed by 0.4 eV per atom on average, and a compound carries its elements' errors in proportion.", "A label such as As1 counts that element's sites, in the structure's order.", "Our list of phases has no other structure of this formula, so none was compared.", "The gap in r²SCAN is typically 20 to 30% too narrow, by our tests."], "structure": {"cell": {"a": 5.094, "c": 11.561}, "sites": [["La", "2a", 0, 0, 0], ["Y", "2c", 0, 0.5, 0.25], ["As", "2b", 0, 0, 0.5], ["As", "2d", 0, 0.5, 0.75], ["O", "8g", 0.129, 0.2477, 0.4199], ["O", "8g", 0.147, 0.7465, 0.8245]], "relaxed_in": "r²SCAN", "before_relaxation": {"source": "a calculated one from the Alexandria database", "space_group": "I-4", "cell": {"a": 5.147, "c": 11.681}, "sites": [["La", "2a", 0, 0, 0], ["Y", "2c", 0, 0.5, 0.25], ["As", "2b", 0, 0, 0.5], ["As", "2d", 0, 0.5, 0.75], ["O", "8g", 0.1332, 0.2494, 0.4199], ["O", "8g", 0.149, 0.7485, 0.8251]]}}, "values": {"formation_energy_eV_per_atom": -2.59, "energy_above_hull_meV_per_atom": 24, "cohesive_energy_eV_per_atom": 5.63, "band_gap_eV": 4.89, "gap_is_direct": true, "least_direct_gap_eV": 4.89, "density_g_per_cm3": 5.6, "volume_Å3_per_atom": 12.5, "magnetic_order": "none", "dimensions_of_bonding": 3, "is_polar": false, "nearest_neighbours_Å": {"As–O": 1.7, "Y–O": 2.38, "La–O": 2.47}, "neighbours": {"La": "8 O (4 at 2.47 and 4 at 2.52 Å) [LaO₈ triangular dodecahedron]", "Y": "8 O (4 at 2.38 and 4 at 2.44 Å) [YO₈ triangular dodecahedron]", "As1": "4 O at 1.70 Å [AsO₄ tetrahedron, angles 107 to 114°]", "As2": "4 O at 1.70 Å [AsO₄ tetrahedron, angles 105 to 119°]", "O1": "1 As at 1.70 Å, 1 Y at 2.44 Å and 1 La at 2.47 Å", "O2": "1 As at 1.70 Å, 1 Y at 2.38 Å and 1 La at 2.52 Å"}, "shortest_distances_of_other_pairs_Å": {"La–Y": 3.85}, "lowest_mixture_of_other_formulas": [{"formula": "LaAsO4", "space_group": "P2_1/c", "share_of_atoms": 0.5, "formation_energy_eV_per_atom": -2.608, "structure_is_from": "the Materials Project"}, {"formula": "YAsO4", "space_group": "I4_1/amd", "share_of_atoms": 0.5, "formation_energy_eV_per_atom": -2.621, "structure_is_from": "the Materials Project"}], "energy_above_that_mixture_meV_per_atom": 24}, "notes_on_the_results": {"notes": ["Through its 8 O, La shares edges with 4 Y, and corners with 8 As. Through its 8 O, Y shares edges with 4 La, and corners with 8 As. Through its 4 O, each As shares corners with 4 La and 4 Y.", "The formation energy is relative to double hcp La, hcp Y (ferromagnetic in r²SCAN, unlike the real metal; the moments lower that metal by about 40 meV per Y atom), black As (not its usual form) and O₂ molecules.", "No moments survive from a start with parallel spins.", "The band gap is direct, at Γ."]}, "run_times": {"relaxation_and_ground_state": ["The learned potential PET-MAD, first guess at the structure, which DFT may not use (12 atoms): 11 s on 4 vCPUs (AMD EPYC).", "r²SCAN single point, 2 runs (12 atoms): 15 s (75 k-points, spin-polarised) and 17 s (256 k-points) on 4 vCPUs (AMD EPYC).", "r²SCAN relaxation (12 atoms, 75 k-points, 5 steps): 12 s on 4 vCPUs (AMD EPYC).", "r²SCAN single point with band energies, 2 runs (12 atoms, 75 k-points): 9 s (bands at 3 k-points) and 23 s (bands at 80 k-points) on 4 vCPUs (AMD EPYC).", "Together these used 5.8 vCPU-minutes."]}}